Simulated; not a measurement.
{"formula": "Ag2MoO2F4", "space_group": "C2/m", "property": "effective masses", "method": {"name": "r²SCAN+rVV10 without spin–orbit coupling or phonons, as the bare bands' conductivity masses, averaged over each edge's carriers at 300 K", "program": "The DFT code and BoltzTraP2 26.3.1", "known_error": "We have no test on crystals of molecules or on bands as narrow as its electrons', whose masses depend strongly on the functional, and whose real carriers often hop as small polarons."}, "notes": ["A carrier's mass is the harmonic mean over directions.", "The distance to the next band is the least at one k-point, among the states within 0.1 eV of the edge.", "Coordinates of k are in the reciprocal axes of the conventional cell.", "The remaining notes are on the crystal's structure and ground state.", "r²SCAN+rVV10 puts Cu's and Ag's filled d levels too high, so such a compound's gap is typically 1 to 2 eV too narrow, and can close."], "caution": "Some of these results are doubtful; see the notes after them.", "values": {"electron_mass_mₑ": 5.9, "electron_masses_by_direction_mₑ": {"along b": 2.4, "at 26° from [10−1]": 20, "at 13° from [101]": 25}, "electron_density_of_states_mass_mₑ": 7.1, "effective_density_of_conduction_states_at_300_K_per_cm3": 4.8e+20, "conduction_bottom_at": "zone-boundary point k = (1, 0, −0.5)", "distance_to_the_next_conduction_band_eV": 1.3, "hole_mass_mₑ": 1.5, "hole_masses_by_direction_mₑ": {"at 21° from [101]": 0.76, "along b": 1.6, "at 18° from [10−1]": 43}, "hole_density_of_states_mass_mₑ": 5.1, "effective_density_of_valence_states_at_300_K_per_cm3": 2.9e+20, "valence_top_at": "zone-boundary point k = (0.5, 0.5, 0)", "distance_to_the_next_valence_band_eV": 0.52}, "structure": {"cell": {"a": 9.62, "b": 5.36, "c": 4.677, "beta": 101.08}, "sites": [["Ag", "4i", 0.3378, 0, 0.6474], ["Mo", "2a", 0, 0, 0], ["O", "4i", 0.1454, 0, 0.304], ["F", "8j", 0.0916, 0.2573, 0.8193]], "relaxed_in": "r²SCAN+rVV10", "starting_structure": "a calculated one from the Alexandria database"}, "ground_state": {"method": "r²SCAN+rVV10", "program": "dft", "energy_above_hull_meV_per_atom": 109, "magnetic_order": "none"}, "notes_on_the_results": {"notes": ["The gap of these bands, 1.06 eV, is well under HSE06's with spin–orbit coupling, 2.27, so their edges may be other states than the real ones, or have other shapes.", "The remaining notes are on the crystal's structure and ground state.", "The crystal's relaxation moved far from the starting structure."]}, "run_times": {"this_property": ["r²SCAN+rVV10 single point with band energies, 5 runs (9 atoms, 84 k-points): from 6 s (bands at 150 k-points) to 12 s (bands at 263 k-points) on 16 vCPUs (AMD EPYC), summing to 45 s.", "BoltzTraP2, band interpolation and Boltzmann transport (9 atoms, 3 bands, 678 irreducible k-points): 14 s on 4 vCPUs (AMD EPYC).", "Together these used 13 vCPU-minutes."]}}